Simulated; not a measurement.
{"formula": "PbHBrF2", "space_group": "P2_1/m", "property": "orbital make-up of the electronic states", "method": {"name": "r²SCAN, with Löwdin's projections of the states", "program": "our DFT code", "known_error": "In our tests on 61 crystals, our DFT code and VASP agreed within 0.05 eV on a centre and 1 point on a share nine times in ten, but another choice of orbitals often changes a share by 10 to 60% of itself, and typically moves a centre by 0.1 eV, or by 0.3 for an early metal's d and 0.7 for a metal's p."}, "notes": ["Our DFT code projects the states on free atoms' orbitals, made orthogonal by Löwdin's method, and our own script averages over energy, so counts and shares are approximate.", "A shell's centre is the mean energy of the middle 80% of its filled states, over all its element's atoms, and its marks are the means around their 10% and 90% points. Its count includes its share of the bonds, so a formally empty shell has one too.", "What a shell has below the lowest energy that is counted, as in the 2s bands of N, O and F, is left out, so its count can be short.", "Energies are from the valence-band top, and states are counted down to −12 eV, or −17 for Pb 6s. A shell may have gaps between its marks, so its centre is a mean and needn't be a level. Weight in a distant band can pull a mark far out, and the centre too.", "The shares of the highest filled and the lowest empty state are means over any states that are degenerate with them. Those within 0.3 eV can differ, since a flatter band nearby can outweigh that state.", "The rest of the states lies in shells that aren't named, such as most elements' outer s, or in no orbital, as between the atoms.", "These states are calculated without spin–orbit coupling, which would split Br 4p and Pb 6p.", "The remaining notes are on the crystal's structure and ground state.", "Without spin–orbit coupling, the gap in r²SCAN of a halide of Tl or Pb is typically about 10% too narrow.", "With spin–orbit coupling a gap in r²SCAN is usually too narrow, so it needn't be nearer the real one than the gap without."], "values": {"filled_shells": {"Pb 6s": {"electrons_per_atom": 2.0, "centre_eV": -5.86, "lower_mark_eV": -7.6, "upper_mark_eV": -0.9}, "Pb 6p": {"electrons_per_atom": 0.9, "centre_eV": -2.96, "lower_mark_eV": -4.8, "upper_mark_eV": -0.8}, "H 1s": {"electrons_per_atom": 0.3, "centre_eV": -7.58, "lower_mark_eV": -7.9, "upper_mark_eV": -5.8}, "Br 4p": {"electrons_per_atom": 5.4, "centre_eV": -1.24, "lower_mark_eV": -3.4, "upper_mark_eV": -0.3}, "F 2p": {"electrons_per_atom": 5.6, "centre_eV": -3.99, "lower_mark_eV": -7.3, "upper_mark_eV": -2.8}}, "shares_within_0.3_eV_of_the_valence_band_top_percent": {"Br 4p": 92, "Pb 6s": 4, "F 2p": 2, "Pb 6p": 2, "the rest": 1}, "shares_within_0.3_eV_of_the_conduction_band_bottom_percent": {"Pb 6p": 77, "Br 4p": 5, "H 1s": 3, "F 2p": 3, "Pb 6s": 1, "the rest": 12}, "shares_of_the_highest_filled_state_percent": {"Br 4p": 94, "Pb 6s": 4, "F 2p": 1, "the rest": 1}, "shares_of_the_lowest_empty_state_percent": {"Pb 6p": 78, "Br 4p": 4, "H 1s": 4, "Pb 6s": 1, "F 2p": 1, "the rest": 12}}, "structure": {"cell": {"a": 5.435, "b": 4.278, "c": 7.426, "beta": 103.85}, "sites": [["Pb", "2e", 0.1455, 0.25, 0.2394], ["H", "2e", 0.3832, 0.25, 0.8816], ["Br", "2e", 0.7262, 0.25, 0.4374], ["F", "2e", 0.1125, 0.25, 0.8886], ["F", "2e", 0.5659, 0.25, 0.8885]], "relaxed_in": "r²SCAN", "starting_structure": "a calculated one from the Alexandria database"}, "ground_state": {"method": "r²SCAN", "program": "our DFT code", "energy_above_hull_meV_per_atom": 19, "magnetic_order": "none"}, "run_times": {"this_property": ["Our DFT code, r²SCAN single point with density of states (10 atoms, 120 k-points, 1,144-point k-mesh for the density of states): 23 s on 16 vCPUs (Intel Xeon)."]}}